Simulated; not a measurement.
{"reaction": "Te(NHtBu)2 → Te(NH2)(NHtBu) + Me2C=CH2", "what": "Loss of an alkene from NHtBu in bis(tert-butylamido)tellurium, in the gas", "ligands": {"NHtBu": "tert-butylamido", "NH2": "amido"}, "about": "Each species is calculated as one uncharged molecule in vacuum, in its lowest form found, whatever its form in a real solid, liquid or vapour. Molecules are chosen to fill series, and some have never been made.", "series": ["Loss of an alkene from NHtBu in M(NHtBu)2, in the gas", "Loss of an alkene from X in TeX2, in the gas"], "method": {"program": "The DFT code, in Gaussian basis sets, with all electrons and scalar relativity (X2C).", "structures": "Shapes, conformers and spins were searched with the learned potential OrbMol-v2. The lowest few of each spin were then relaxed in PBE0-D3(BJ), which also gave the harmonic vibrations. That used x2c-TZVPPall on C and H, and the energies' basis on other atoms.", "energies": "Single points on those structures, each with a search for lower electronic states, in x2c-TZVPPall (quadruple zeta from K on) with added diffuse functions, and with no counterpoise correction. Open shells are unrestricted, and so is a singlet where that lowers it. Each species has the spin that is lowest in ωB97M-V, which is the main method. ωB97M(2) is a double hybrid.", "CCSD(T)": "On restricted Hartree–Fock orbitals, in x2c-TZVPPall, plus MP2's change on going to x2c-QZVPPall with added diffuse functions. Hf to Hg instead have cc-pwCVTZ-PP and cc-pwCVQZ-PP, with core potentials. The valence is correlated, with any shells just under it, and the rest is frozen. It isn't extrapolated to a complete basis.", "thermal_terms": "An ideal gas at 1 bar, of rigid rotors with PBE0-D3(BJ)'s unscaled harmonic vibrations. The entropy of modes under about 100 cm⁻¹ is damped by Grimme's formula. Only one conformer counts, so entropies and free energies of floppy molecules are rough. All the methods share these terms, and the spin–orbit shift.", "charges_and_bond_orders": "Intrinsic charges and spin populations come from the DFT code's own form of intrinsic atomic orbitals, and bond orders are Wiberg–Mayer indices in similar orbitals.", "spin_orbit_coupling": "Its shift is that of self-consistent two-component PBE0, in a triple-zeta basis with spin–orbit core potentials on heavy atoms. A light degenerate radical has its first-order lowering instead, and a free F, Cl or Br atom has its hydride's shift plus that lowering (an atom's from the DFT code's built-in PBE atom)."}, "check_against_measurements": "This kind of step is unchecked, as the check had no such case. On 16 measured enthalpies of reductive elimination (of H2, CH4, SiH4 or a halogen, mostly from groups 13 and 14), ωB97M-V is off by a mean of 11 kJ/mol (3.7%), and passes the marks that were set beforehand.", "check_of_the_search": "Of 139 random reactions that were searched again, with 2.5 times the effort and other random starts, 0 of 263 species and 2 of 32 saddles came out over 4 kJ/mol lower. The largest fall in a barrier was 41 kJ/mol (13%). The reaction enthalpies moved by a mean of 0.1 kJ/mol (0.04%). That leaves out 1 whose repeat hadn't ended.", "products_less_reactants": {"enthalpy_at_298_K_kJ_per_mol": {"ωB97M-V": 70.0, "PBE0-D3(BJ)": 76.5, "r²SCAN-D4": 68.9, "ωB97M(2)": 74.8, "CCSD(T)": 72.8}, "agreement": "The 5 values agree on its sign. They span 8 kJ/mol, or 11% of ωB97M-V's.", "its_parts_kJ_per_mol": {"ωB97M-V electronic energy": 78.8, "spin–orbit shift": -0.1, "PBE0-D3(BJ) zero-point energy": -10.9, "heating to 298 K": 2.1}, "PBE0-D3(BJ)_entropy_at_298_K_J_per_mol_K": 196, "ωB97M-V_Gibbs_energy_at_1_bar_kJ_per_mol": {"298 K": 11, "500 K": -30, "700 K": -71}, "D3(BJ)_dispersion's_part_of_PBE0's_value_kJ_per_mol": 20.6}, "barrier": {"path": "One step, in the reactant's spin, in which a hydrogen moves from the alkyl group's second carbon to the ligand's donor atom, whose bond to that group breaks. No other mechanism was searched, and one may be faster.", "search": "It's the lowest found in 40 tries with the learned potential OrbMol-v2, refined in PBE0-D3(BJ). Only the potential's own saddle, which lies close by, was followed downhill to both sides.", "check_against_measurements": "This kind of step is unchecked, as the check had no such case. A check on 9 measured activation energies (of β-hydride elimination from alkyls of B, Al and Ga, and of the decay of SiH4, Si2H6 and GeH4) missed its marks, as only 5 gave a saddle in PBE0. With ωB97M-V added for such saddles, 9 of the same cases give one, and ωB97M-V is off by a mean of 10 kJ/mol (6.3%), and most on Si2H6, whose saddle lies under its products. Its changes between like molecules are 83% off, and too few are clear for a verdict.", "from_the_separate_reactants_to_the_saddle_without_tunnelling": {"enthalpy_at_298_K_kJ_per_mol": {"ωB97M-V": 283.0, "PBE0-D3(BJ)": 254.0, "r²SCAN-D4": 235.3, "ωB97M(2)": 278.3, "CCSD(T)": 266.2}, "agreement": "The 5 values agree on its sign. They span 48 kJ/mol, or 17% of ωB97M-V's.", "its_parts_kJ_per_mol": {"ωB97M-V electronic energy": 299.2, "spin–orbit shift": -0.9, "PBE0-D3(BJ) zero-point energy": -15.1, "heating to 298 K": -0.2}, "PBE0-D3(BJ)_entropy_at_298_K_J_per_mol_K": 3, "ωB97M-V_Gibbs_energy_at_1_bar_kJ_per_mol": {"298 K": 282, "500 K": 282, "700 K": 281}, "D3(BJ)_dispersion's_part_of_PBE0's_value_kJ_per_mol": -1.5}, "saddle_in_PBE0-D3(BJ)": {"imaginary_wavenumber_cm⁻¹": 1132, "breaking": [{"bond": "C–H", "length_Å": 1.683, "order": 0.27}, {"bond": "N–C", "length_Å": 1.572, "order": 0.84}], "forming": [{"bond": "N–H", "length_Å": 1.147, "order": 0.6}], "moving_hydrogen's_intrinsic_charge_e": 0.28, "centre's_intrinsic_charge_e": 0.44, "atoms_Å": "Te 0.000 0.000 0.000; C -1.877 -2.538 -1.473; C -0.556 -2.147 -2.119; C 0.552 -3.075 -1.633; C -0.676 -2.236 -3.636; N -0.284 -0.732 -1.822; H -1.824 -2.427 -0.388; H -2.115 -3.580 -1.694; H -2.686 -1.906 -1.844; H 0.344 -4.108 -1.917; H 0.634 -3.037 -0.545; H 1.518 -2.793 -2.056; H -0.917 -3.256 -3.940; H 0.265 -1.958 -4.118; H -1.461 -1.571 -3.998; H 0.333 -0.306 -2.499; C 4.257 -1.164 -0.073; C 3.363 0.000 -0.268; C 3.640 1.247 0.547; C 3.104 0.321 -1.725; N 2.083 -0.721 0.292; H 2.671 -1.692 0.130; H 4.869 -1.172 0.824; H 4.726 -1.587 -0.954; H 4.520 1.755 0.151; H 2.802 1.948 0.518; H 3.847 0.991 1.590; H 2.287 1.038 -1.842; H 4.005 0.754 -2.161; H 2.865 -0.587 -2.281; H 2.174 -0.652 1.309"}}, "rates": {"method": "Transition-state theory for this one path, with no tunnelling or recrossing. It's capped where the step or its reverse would outrun the collisions of hard spheres 5 Å across. It's the forward rate alone, in the high-pressure limit, so a small molecule at a reactor's pressure can be far slower, and a surface far faster. The rates aren't checked against measurements, and an error of 10 kJ/mol changes one 8-fold at 300 °C. The methods share their entropies, whose error can be tenfold too, and isn't in the spread.", "200 °C": {"log10_of_the_rate_per_s": {"ωB97M-V": -18.1, "PBE0-D3(BJ)": -14.9, "r²SCAN-D4": -12.8, "ωB97M(2)": -17.6, "CCSD(T)": -16.2}, "spread_across_methods_in_powers_of_ten": 5.3, "in_ωB97M-V": {"set_by": "the saddle", "ΔH_kJ_per_mol": 283, "log10_of_the_prefactor_of_exp(−ΔH/RT)_per_s": 13.2}}, "300 °C": {"log10_of_the_rate_per_s": {"ωB97M-V": -12.6, "PBE0-D3(BJ)": -9.9, "r²SCAN-D4": -8.2, "ωB97M(2)": -12.1, "CCSD(T)": -11.0}, "spread_across_methods_in_powers_of_ten": 4.4, "in_ωB97M-V": {"set_by": "the saddle", "ΔH_kJ_per_mol": 283, "log10_of_the_prefactor_of_exp(−ΔH/RT)_per_s": 13.2}}, "400 °C": {"log10_of_the_rate_per_s": {"ωB97M-V": -8.7, "PBE0-D3(BJ)": -6.4, "r²SCAN-D4": -5.0, "ωB97M(2)": -8.3, "CCSD(T)": -7.4}, "spread_across_methods_in_powers_of_ten": 3.7, "in_ωB97M-V": {"set_by": "the saddle", "ΔH_kJ_per_mol": 283, "log10_of_the_prefactor_of_exp(−ΔH/RT)_per_s": 13.3}}}, "species": [{"species": "Te(NHtBu)2", "name": "bis(tert-butylamido)tellurium", "formula": "C8H20N2Te", "spin": "singlet", "starts_relaxed": {"by the learned potential": 32, "by DFT, until clearly higher": 2}, "in_PBE0-D3(BJ)": {"bonds_to_the_centre": [{"ligand": "NHtBu", "count": 2, "distances_Å": {"Te–N": 2.007}, "bond_order": 0.9, "relaxed_force_constant_N_per_m": 249, "ligand's_intrinsic_charge_e": -0.3}], "angles_degrees": {"N–Te–N": [109]}, "centre's_charge_e": {"intrinsic": 0.59, "Bader": 0.92}, "dipole_moment_D": 1.94, "highest_filled_level_eV": -5.84, "orbital_gap_eV": 5.47, "zero_point_energy_kJ_per_mol": 724.7, "entropy_at_298_K_J_per_mol_K": 507, "strongest_harmonic_infrared_bands_[cm⁻¹,km/mol]": [[1245, 163], [3040, 92], [3115, 72], [3125, 138], [3136, 80]], "atoms_Å": "Te 0.000 0.000 0.000; C 1.967 3.113 -2.316; C 1.040 1.909 -2.191; C 1.580 0.757 -3.027; C -0.356 2.286 -2.682; N 1.057 1.520 -0.775; H 1.595 3.953 -1.724; H 2.034 3.441 -3.355; H 2.969 2.861 -1.966; H 2.595 0.506 -2.715; H 0.956 -0.131 -2.909; H 1.593 1.025 -4.085; H -1.025 1.425 -2.622; H -0.329 2.616 -3.723; H -0.776 3.092 -2.078; H 1.087 2.322 -0.163; C -2.274 0.903 2.499; C -2.462 1.494 1.108; C -3.950 1.632 0.807; C -1.798 2.868 1.043; N -1.925 0.556 0.115; H -2.781 -0.060 2.573; H -2.679 1.574 3.258; H -1.214 0.750 2.712; H -4.430 2.293 1.532; H -4.440 0.658 0.847; H -4.107 2.058 -0.188; H -2.251 3.557 1.760; H -1.895 3.300 0.045; H -0.735 2.787 1.282; H -2.344 0.687 -0.794"}}, {"species": "Te(NH2)(NHtBu)", "name": "amido(tert-butylamido)tellurium", "formula": "C4H12N2Te", "spin": "singlet", "starts_relaxed": {"by the learned potential": 32, "by DFT, until clearly higher": 3}, "in_PBE0-D3(BJ)": {"bonds_to_the_centre": [{"ligand": "NH2", "count": 1, "distances_Å": {"Te–N": 2.016}, "bond_order": 0.9, "relaxed_force_constant_N_per_m": 241, "ligand's_intrinsic_charge_e": -0.31}, {"ligand": "NHtBu", "count": 1, "distances_Å": {"Te–N": 1.999}, "bond_order": 0.92, "relaxed_force_constant_N_per_m": 261, "ligand's_intrinsic_charge_e": -0.29}], "angles_degrees": {"N–Te–N": [108]}, "centre's_charge_e": {"intrinsic": 0.61, "Bader": 0.91}, "dipole_moment_D": 2.24, "highest_filled_level_eV": -5.94, "orbital_gap_eV": 5.35, "zero_point_energy_kJ_per_mol": 430.5, "entropy_at_298_K_J_per_mol_K": 414, "strongest_harmonic_infrared_bands_[cm⁻¹,km/mol]": [[451, 54], [478, 78], [510, 125], [1248, 86], [3119, 58]], "atoms_Å": "Te 0.000 0.000 0.000; N 0.447 -0.218 1.953; H 0.103 -1.080 2.351; H 1.427 -0.108 2.168; C 3.202 -1.510 -0.015; C 2.349 -1.536 -1.283; C 2.722 -0.359 -2.173; C 2.585 -2.842 -2.032; N 0.911 -1.477 -0.994; H 2.915 -2.317 0.663; H 3.076 -0.559 0.506; H 4.262 -1.622 -0.254; H 3.788 -0.380 -2.409; H 2.155 -0.392 -3.105; H 2.504 0.586 -1.673; H 1.976 -2.879 -2.937; H 3.634 -2.939 -2.315; H 2.327 -3.702 -1.407; H 0.525 -2.383 -0.775"}}, {"species": "Me2C=CH2", "name": "isobutene", "formula": "C4H8", "smiles": "C=C(C)C", "spin": "singlet"}], "run_times": ["search over shapes, conformers and spins, with the learned potential OrbMol-v2, 3 runs (12 to 31 atoms): 18 to 194 s each on 4 vCPUs (AMD EPYC, Intel Xeon).", "PBE0-D3(BJ) relaxations and vibrations, in the DFT code (31 atoms): 408 s on 16 vCPUs (AMD EPYC).", "single points in four functionals, with PBE0's charges and bond orders, in the DFT code, 2 runs (31 atoms): 208 to 424 s each on 16 vCPUs (AMD EPYC).", "PBE0-D3(BJ) relaxations and vibrations, in the DFT code (19 atoms): 369 s on 8 vCPUs (AMD EPYC).", "single points in four functionals, with PBE0's charges and bond orders, in the DFT code (19 atoms): 152 s on 8 vCPUs (AMD EPYC).", "PBE0-D3(BJ) relaxations and vibrations, in the DFT code (12 atoms): 16 s on 4 vCPUs (AMD EPYC).", "single points in four functionals, with PBE0's charges and bond orders, in the DFT code (12 atoms): 53 s on 4 vCPUs (AMD EPYC).", "PBE0 single points without and with spin–orbit coupling, in the DFT code, 3 runs (19 to 31 atoms): 12 to 57 s each on 8 vCPUs (AMD EPYC, Intel Xeon).", "CCSD(T) in a triple-zeta basis, and MP2 in a quadruple-zeta one, in the DFT code, 2 runs (31 atoms): 59 to 72 s each on one H200.", "CCSD(T) in a triple-zeta basis, and MP2 in a quadruple-zeta one, in the DFT code (19 atoms): 516 s on 16 vCPUs (Intel Xeon).", "PBE0 single points without and with spin–orbit coupling, in the DFT code (12 atoms): 4 s on 4 vCPUs (AMD EPYC).", "CCSD(T) in a triple-zeta basis, and MP2 in a quadruple-zeta one, in the DFT code (12 atoms): 16 s on 8 vCPUs (AMD EPYC).", "search for the saddle point, with the learned potential OrbMol-v2 (31 atoms): 1,103 s on 4 vCPUs (AMD EPYC).", "PBE0-D3(BJ) saddle search and vibrations, in the DFT code (31 atoms): 265 s on 16 vCPUs (AMD EPYC)."]}